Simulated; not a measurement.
{"series": "On chlorides, heavier halides and chlorinated surfaces, a metal atom takes 2 dmae in exchange for the surface's halide", "what_changes": "the surface", "about": "These values are gathered from the members' own records, and the series may have further members that aren't given here. A pair of members is compared in the methods that have both. The methods disagree on it if two put it in opposite orders, each by more than any stated margin, and it's otherwise too close to tell if one is within that margin. Signs are counted likewise. A percentage is null where the mean size is within the margin. Agreement between methods doesn't show that they're right.", "quantities": [{"quantity": "the energy to take up the last ligand from its acid, in eV", "methods_and_checks": ["A model of a step in thermal atomic layer etching. Materials and reagents are varied systematically, so this pair needn't be a known or workable etch. Each value is the energy of its equation's right side less the left, so a large positive one is a very unfavourable step. What isn't in square brackets is a gas. Each gas is the one written molecule, though some would condense or form dimers, as those of Al and Ga do strongly. Plane-wave PAW DFT, with no zero-point terms. Learned potentials proposed the structures, r²SCAN+rVV10 converged them, and any other method is a single point on those. RPBE has no dispersion term, so can put a state that dispersion binds, as it does a large adsorbed molecule, far too high. This sort missed our check against the temperatures at which chlorosilanes and TiCl₄ begin to etch fluoride powders, which tests only an order. Over 17 cases, the energy of an atom's whole removal from one flat face in r²SCAN+rVV10 put 28 of 38 like pairs (74%) in the measured order, where the mark was 75% and chance gives 50%. Those cases rest on seven slabs, and no other ligand or sort of surface was tested. With two or more ligands on the atom, one search alone can miss a far lower form. "], "members": [{"member": "CoCl₂(10-14)", "note": "[Co with 1 dmae] + Hdmae → [Co with 2 dmae] + HCl. With 2 dmae, a form with a ligand on a neighbouring atom may lie lower. dmae is 2-dimethylaminoethoxide. HSE06-D3(BJ) is less sure here.", "r²SCAN+rVV10": -0.28, "HSE06-D3(BJ)": -0.12, "rev-vdW-DF2": -0.24, "RPBE": 0.56, "ωB97M-V": -0.36}, {"member": "CuCl₂(001)", "note": "[Cu with 1 dmae] + Hdmae → [Cu with 2 dmae] + HCl. On the surface one dmae is more a radical than an anion. In the surface with 2 dmae on its Cu atom and 2 Cl fewer, the gap has all but closed in r²SCAN+rVV10, and the methods can differ much over that. dmae is 2-dimethylaminoethoxide. HSE06-D3(BJ), RPBE and rev-vdW-DF2 are less sure here. Its own record lists a doubt.", "r²SCAN+rVV10": 0.71, "HSE06-D3(BJ)": 0.92, "rev-vdW-DF2": 0.52, "RPBE": 0.97}, {"member": "GaN(0001), with three Cl for every four top Ga atoms", "note": "[Ga with 1 dmae] + Hdmae → [Ga with 2 dmae] + HCl. With 2 dmae, a ligand is mainly bonded to a neighbouring Ga atom. dmae is 2-dimethylaminoethoxide. Its own record lists a doubt.", "r²SCAN+rVV10": 0.44, "HSE06-D3(BJ)": 0.55, "rev-vdW-DF2": 0.45, "RPBE": 1.11}, {"member": "LaCl₃(10-10)", "note": "[La with 1 dmae] + Hdmae → [La with 2 dmae] + HCl. dmae is 2-dimethylaminoethoxide.", "r²SCAN+rVV10": 0.02, "HSE06-D3(BJ)": 0.04, "rev-vdW-DF2": -0.01, "RPBE": 0.73, "ωB97M-V": -0.09}, {"member": "MgCl₂(10-14)", "note": "[Mg with 1 dmae] + Hdmae → [Mg with 2 dmae] + HCl. dmae is 2-dimethylaminoethoxide.", "r²SCAN+rVV10": -0.4, "HSE06-D3(BJ)": -0.32, "rev-vdW-DF2": -0.39, "RPBE": 0.38, "ωB97M-V": -0.48}, {"member": "NiCl₂(10-14)", "note": "[Ni with 1 dmae] + Hdmae → [Ni with 2 dmae] + HCl. With 2 dmae, a form with a ligand on a neighbouring atom may lie lower. dmae is 2-dimethylaminoethoxide. HSE06-D3(BJ) is less sure here.", "r²SCAN+rVV10": -0.36, "HSE06-D3(BJ)": -0.19, "rev-vdW-DF2": -0.21, "RPBE": 0.75, "ωB97M-V": -0.45}, {"member": "chlorinated monoclinic HfO₂(-111), with 9.2 Cl per nm²", "note": "[Hf with 1 dmae] + Hdmae → [Hf with 2 dmae] + HCl. It starts from a rebuilt surface, 0.76 eV below the prepared one in r²SCAN+rVV10, in which the Hf atom has already come out onto the surface, 3.2 Å from its site, and has 5 Cl and 1 O as neighbours. Some O and Cl have also changed sites. dmae is 2-dimethylaminoethoxide. Its own record lists a doubt.", "HSE06-D3(BJ)": -0.18, "rev-vdW-DF2": -0.24, "ωB97M-V": -0.3}]}, {"quantity": "the energy for the atom to leave with its ligands, in eV", "methods_and_checks": ["A model of a step in thermal atomic layer etching. Materials and reagents are varied systematically, so this pair needn't be a known or workable etch. Each value is the energy of its equation's right side less the left, so a large positive one is a very unfavourable step. What isn't in square brackets is a gas. Each gas is the one written molecule, though some would condense or form dimers, as those of Al and Ga do strongly. Plane-wave PAW DFT, with no zero-point terms. Learned potentials proposed the structures, r²SCAN+rVV10 converged them, and any other method is a single point on those. RPBE has no dispersion term, so can put a state that dispersion binds, as it does a large adsorbed molecule, far too high. This sort missed our check against the temperatures at which chlorosilanes and TiCl₄ begin to etch fluoride powders, which tests only an order. Over 17 cases, the energy of an atom's whole removal from one flat face in r²SCAN+rVV10 put 28 of 38 like pairs (74%) in the measured order, where the mark was 75% and chance gives 50%. Those cases rest on seven slabs, and no other ligand or sort of surface was tested. With two or more ligands on the atom, one search alone can miss a far lower form. "], "members": [{"member": "CoCl₂(10-14)", "note": "[Co with 2 dmae] → [vacancy] + Co(dmae)₂. With 2 dmae, a form with a ligand on a neighbouring atom may lie lower. The Co ion's spin changes, on which methods differ much. HSE06-D3(BJ) is less sure here.", "r²SCAN+rVV10": 3.34, "HSE06-D3(BJ)": 3.84, "rev-vdW-DF2": 2.16, "RPBE": 0.26, "ωB97M-V": 4.21}, {"member": "CuCl₂(001)", "note": "[Cu with 2 dmae] → [vacancy] + Cu(dmae)₂. On the surface one dmae is more a radical than an anion. In the surface with 2 dmae on its Cu atom and 2 Cl fewer, the gap has all but closed in r²SCAN+rVV10, and the methods can differ much over that. HSE06-D3(BJ), RPBE and rev-vdW-DF2 are less sure here. Its own record lists a doubt.", "r²SCAN+rVV10": 2.64, "HSE06-D3(BJ)": 2.61, "rev-vdW-DF2": 2.32, "RPBE": 0.29}, {"member": "LaCl₃(10-10)", "note": "[La with 2 dmae] → [vacancy] + LaCl(dmae)₂.", "r²SCAN+rVV10": 5.07, "HSE06-D3(BJ)": 5.25, "rev-vdW-DF2": 4.6, "RPBE": 1.47, "ωB97M-V": 5.71}, {"member": "MgCl₂(10-14)", "note": "[Mg with 2 dmae] → [vacancy] + Mg(dmae)₂.", "r²SCAN+rVV10": 4.73, "HSE06-D3(BJ)": 4.76, "rev-vdW-DF2": 4.38, "RPBE": 2.32, "ωB97M-V": 4.94}, {"member": "NiCl₂(10-14)", "note": "[Ni with 2 dmae] → [vacancy] + Ni(dmae)₂. With 2 dmae, a form with a ligand on a neighbouring atom may lie lower. In r²SCAN+rVV10 another spin of Ni(dmae)₂ lies within 0.3 eV, which the other methods didn't calculate and may prefer. The Ni ion's spin changes, on which methods differ much. HSE06-D3(BJ) is less sure here.", "r²SCAN+rVV10": 4.11, "HSE06-D3(BJ)": 4.1, "rev-vdW-DF2": 2.92, "RPBE": 0.71, "ωB97M-V": 4.56}, {"member": "chlorinated monoclinic HfO₂(-111), with 9.2 Cl per nm²", "note": "[Hf with 2 dmae] → [vacancy] + HfCl₂(dmae)₂. It starts from a rebuilt surface, 0.76 eV below the prepared one in r²SCAN+rVV10, in which the Hf atom has already come out onto the surface, 3.2 Å from its site, and has 5 Cl and 1 O as neighbours. Some O and Cl have also changed sites. Around the vacancy, 1 of the surface's own O has changed site. That state's energy includes this, on which the methods can differ much. Its own record lists a doubt.", "r²SCAN+rVV10": 2.58, "HSE06-D3(BJ)": 2.85, "rev-vdW-DF2": 2.16, "ωB97M-V": 2.89}]}, {"quantity": "the energy of the whole removal from this site, in eV", "methods_and_checks": ["A model of a step in thermal atomic layer etching. Materials and reagents are varied systematically, so this pair needn't be a known or workable etch. Each value is the energy of its equation's right side less the left, so a large positive one is a very unfavourable step. What isn't in square brackets is a gas. Each gas is the one written molecule, though some would condense or form dimers, as those of Al and Ga do strongly. Plane-wave PAW DFT, with no zero-point terms. Learned potentials proposed the structures, r²SCAN+rVV10 converged them, and any other method is a single point on those. RPBE has no dispersion term, so can put a state that dispersion binds, as it does a large adsorbed molecule, far too high. This sort missed our check against the temperatures at which chlorosilanes and TiCl₄ begin to etch fluoride powders, which tests only an order. Over 17 cases, the energy of an atom's whole removal from one flat face in r²SCAN+rVV10 put 28 of 38 like pairs (74%) in the measured order, where the mark was 75% and chance gives 50%. Those cases rest on seven slabs, and no other ligand or sort of surface was tested. With two or more ligands on the atom, one search alone can miss a far lower form. "], "members": [{"member": "CoCl₂(10-14)", "note": "[surface] + 2 Hdmae → [vacancy] + Co(dmae)₂ + 2 HCl. The Co ion's spin changes, on which methods differ much. HSE06-D3(BJ) is less sure here.", "r²SCAN+rVV10": 2.49, "HSE06-D3(BJ)": 3.32, "rev-vdW-DF2": 1.47, "RPBE": 1.24, "ωB97M-V": 3.16}, {"member": "CuCl₂(001)", "note": "[surface] + 2 Hdmae → [vacancy] + Cu(dmae)₂ + 2 HCl. HSE06-D3(BJ), RPBE and rev-vdW-DF2 are less sure here. Its own record lists a doubt.", "r²SCAN+rVV10": 3.44, "HSE06-D3(BJ)": 3.81, "rev-vdW-DF2": 2.94, "RPBE": 2.1}, {"member": "LaCl₃(10-10)", "note": "[surface] + 2 Hdmae → [vacancy] + LaCl(dmae)₂ + 2 HCl.", "r²SCAN+rVV10": 4.81, "HSE06-D3(BJ)": 5.07, "rev-vdW-DF2": 4.31, "RPBE": 2.65, "ωB97M-V": 5.26}, {"member": "MgCl₂(10-14)", "note": "[surface] + 2 Hdmae → [vacancy] + Mg(dmae)₂ + 2 HCl.", "r²SCAN+rVV10": 3.63, "HSE06-D3(BJ)": 3.83, "rev-vdW-DF2": 3.32, "RPBE": 2.7, "ωB97M-V": 3.69}, {"member": "NiCl₂(10-14)", "note": "[surface] + 2 Hdmae → [vacancy] + Ni(dmae)₂ + 2 HCl. In r²SCAN+rVV10 another spin of Ni(dmae)₂ lies within 0.3 eV, which the other methods didn't calculate and may prefer. The Ni ion's spin changes, on which methods differ much.", "r²SCAN+rVV10": 3.01, "HSE06-D3(BJ)": 3.39, "rev-vdW-DF2": 2.12, "RPBE": 1.76, "ωB97M-V": 3.29}, {"member": "chlorinated monoclinic HfO₂(-111), with 9.2 Cl per nm²", "note": "[surface] + 2 Hdmae → [vacancy] + HfCl₂(dmae)₂ + 2 HCl. It starts from a rebuilt surface, 0.76 eV below the prepared one in r²SCAN+rVV10, in which the Hf atom has already come out onto the surface, 3.2 Å from its site, and has 5 Cl and 1 O as neighbours. Some O and Cl have also changed sites. Around the vacancy, 1 of the surface's own O has changed site. That state's energy includes this, on which the methods can differ much. Its own record lists a doubt.", "r²SCAN+rVV10": 1.46, "HSE06-D3(BJ)": 1.9, "rev-vdW-DF2": 1.16, "RPBE": 0.3, "ωB97M-V": 1.56}], "agreement": {"margin": 0.03, "all methods but RPBE": {"on_each_member's_sign": {"agree": 6, "disagree": 0}, "on_each_pair's_order": {"agree": 14, "disagree": 0, "too_close_to_tell": 1}}, "all methods": {"on_each_member's_sign": {"agree": 6, "disagree": 0}, "on_each_pair's_order": {"agree": 13, "disagree": 1, "too_close_to_tell": 1}}, "HSE06-D3(BJ) against r²SCAN+rVV10": {"on_each_member's_sign": {"agree": 6, "disagree": 0}, "on_each_pair's_order": {"agree": 14, "disagree": 0, "too_close_to_tell": 1}, "mean_difference": 0.413, "mean_absolute_difference_as_percent_of_the_mean_size": 13.2, "mean_absolute_difference_in_changes_between_members_as_percent_of_their_mean_size": 18.0}, "rev-vdW-DF2 against r²SCAN+rVV10": {"on_each_member's_sign": {"agree": 6, "disagree": 0}, "on_each_pair's_order": {"agree": 15, "disagree": 0}, "mean_difference": -0.587, "mean_absolute_difference_as_percent_of_the_mean_size": 18.7, "mean_absolute_difference_in_changes_between_members_as_percent_of_their_mean_size": 25.9}, "ωB97M-V against r²SCAN+rVV10": {"on_each_member's_sign": {"agree": 5, "disagree": 0}, "on_each_pair's_order": {"agree": 10, "disagree": 0}, "mean_difference": 0.312, "mean_absolute_difference_as_percent_of_the_mean_size": 10.1, "mean_absolute_difference_in_changes_between_members_as_percent_of_their_mean_size": 20.0}, "RPBE against r²SCAN+rVV10": {"on_each_member's_sign": {"agree": 6, "disagree": 0}, "on_each_pair's_order": {"agree": 14, "disagree": 1}, "mean_difference": -1.35, "mean_absolute_difference_as_percent_of_the_mean_size": 42.9, "mean_absolute_difference_in_changes_between_members_as_percent_of_their_mean_size": 32.5}}}, {"quantity": "the energy of the whole removal from the bulk crystal, in eV", "methods_and_checks": ["A model of a step in thermal atomic layer etching. Materials and reagents are varied systematically, so this pair needn't be a known or workable etch. Each value is the energy of its equation's right side less the left, so a large positive one is a very unfavourable step. What isn't in square brackets is a gas. Each gas is the one written molecule, though some would condense or form dimers, as those of Al and Ga do strongly. Plane-wave PAW DFT, with no zero-point terms. Learned potentials proposed the structures, r²SCAN+rVV10 converged them, and any other method is a single point on those. RPBE has no dispersion term, so can put a state that dispersion binds, as it does a large adsorbed molecule, far too high. This sort missed our check against the temperatures at which chlorosilanes and TiCl₄ begin to etch fluoride powders, which tests only an order. Over 17 cases, the energy of an atom's whole removal from one flat face in r²SCAN+rVV10 put 28 of 38 like pairs (74%) in the measured order, where the mark was 75% and chance gives 50%. Those cases rest on seven slabs, and no other ligand or sort of surface was tested. With two or more ligands on the atom, one search alone can miss a far lower form. "], "members": [{"member": "CoCl₂(10-14)", "note": "[Co's share of the crystal] + 2 Hdmae → Co(dmae)₂ + 2 HCl. The Co ion's spin changes, on which methods differ much. It doesn't depend on the face.", "r²SCAN+rVV10": 1.94, "HSE06-D3(BJ)": 2.65, "rev-vdW-DF2": 1.24, "RPBE": 1.13, "ωB97M-V": 2.43}, {"member": "CuCl₂(001)", "note": "[Cu's share of the crystal] + 2 Hdmae → Cu(dmae)₂ + 2 HCl. It doesn't depend on the face. Its own record lists a doubt.", "r²SCAN+rVV10": 1.89, "HSE06-D3(BJ)": 2.21, "rev-vdW-DF2": 1.72, "RPBE": 1.37}, {"member": "LaCl₃(10-10)", "note": "[La's share of the crystal] + 2 Hdmae → LaCl(dmae)₂ + 2 HCl. It doesn't depend on the face.", "r²SCAN+rVV10": 3.38, "HSE06-D3(BJ)": 3.62, "rev-vdW-DF2": 2.99, "RPBE": 1.93, "ωB97M-V": 3.62}, {"member": "MgCl₂(10-14)", "note": "[Mg's share of the crystal] + 2 Hdmae → Mg(dmae)₂ + 2 HCl. It doesn't depend on the face.", "r²SCAN+rVV10": 2.96, "HSE06-D3(BJ)": 3.13, "rev-vdW-DF2": 2.67, "RPBE": 2.24, "ωB97M-V": 3.0}, {"member": "NiCl₂(10-14)", "note": "[Ni's share of the crystal] + 2 Hdmae → Ni(dmae)₂ + 2 HCl. In r²SCAN+rVV10 another spin of Ni(dmae)₂ lies within 0.3 eV, which the other methods didn't calculate and may prefer. The Ni ion's spin changes, on which methods differ much. It doesn't depend on the face.", "r²SCAN+rVV10": 2.2, "HSE06-D3(BJ)": 2.65, "rev-vdW-DF2": 1.4, "RPBE": 1.26, "ωB97M-V": 2.44}], "agreement": {"margin": 0.03, "all methods but RPBE": {"on_each_member's_sign": {"agree": 5, "disagree": 0}, "on_each_pair's_order": {"agree": 7, "disagree": 2, "too_close_to_tell": 1}}, "all methods": {"on_each_member's_sign": {"agree": 5, "disagree": 0}, "on_each_pair's_order": {"agree": 6, "disagree": 3, "too_close_to_tell": 1}}, "HSE06-D3(BJ) against r²SCAN+rVV10": {"on_each_member's_sign": {"agree": 5, "disagree": 0}, "on_each_pair's_order": {"agree": 9, "disagree": 0, "too_close_to_tell": 1}, "mean_difference": 0.378, "mean_absolute_difference_as_percent_of_the_mean_size": 15.3, "mean_absolute_difference_in_changes_between_members_as_percent_of_their_mean_size": 32.2}, "rev-vdW-DF2 against r²SCAN+rVV10": {"on_each_member's_sign": {"agree": 5, "disagree": 0}, "on_each_pair's_order": {"agree": 8, "disagree": 2}, "mean_difference": -0.47, "mean_absolute_difference_as_percent_of_the_mean_size": 19.0, "mean_absolute_difference_in_changes_between_members_as_percent_of_their_mean_size": 41.8}, "ωB97M-V against r²SCAN+rVV10": {"on_each_member's_sign": {"agree": 4, "disagree": 0}, "on_each_pair's_order": {"agree": 5, "disagree": 0, "too_close_to_tell": 1}, "mean_difference": 0.253, "mean_absolute_difference_as_percent_of_the_mean_size": 9.6, "mean_absolute_difference_in_changes_between_members_as_percent_of_their_mean_size": 26.6}, "RPBE against r²SCAN+rVV10": {"on_each_member's_sign": {"agree": 5, "disagree": 0}, "on_each_pair's_order": {"agree": 7, "disagree": 3}, "mean_difference": -0.888, "mean_absolute_difference_as_percent_of_the_mean_size": 35.9, "mean_absolute_difference_in_changes_between_members_as_percent_of_their_mean_size": 52.0}}}]}